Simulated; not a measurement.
{"formula": "PbH2F6", "space_group": "C2/c", "property": "orbital make-up of the electronic states", "method": {"name": "r²SCAN+rVV10, with Löwdin's projections of the states", "program": "our DFT code", "known_error": "In our tests on 61 crystals, our DFT code and VASP agreed within 0.05 eV on a centre and 1 point on a share nine times in ten, but another choice of orbitals often changes a share by 10 to 60% of itself, and typically moves a centre by 0.1 eV, or by 0.3 for an early metal's d and 0.7 for a metal's p."}, "notes": ["Our DFT code projects the states on free atoms' orbitals, made orthogonal by Löwdin's method, and our own script averages over energy, so counts and shares are approximate.", "A shell's centre is the mean energy of the middle 80% of its filled states, over all its element's atoms, and its marks are the means around their 10% and 90% points. Its count includes its share of the bonds, so a formally empty shell has one too.", "What a shell has below the lowest energy that is counted, as in the 2s bands of N, O and F, is left out, so its count can be short.", "Energies are from the valence-band top, and states are counted down to −12 eV, or −17 for Pb 6s. A shell may have gaps between its marks, so its centre is a mean and needn't be a level. Weight in a distant band can pull a mark far out, and the centre too.", "The shares of the highest filled and the lowest empty state are means over any states that are degenerate with them. Those within 0.3 eV can differ, since a flatter band nearby can outweigh that state.", "The rest of the states lies in shells that aren't named, such as most elements' outer s, or in no orbital, as between the atoms.", "These states are calculated without spin–orbit coupling, which would split Pb 6p.", "The remaining notes are on the crystal's structure and ground state.", "The gap of a halide in r²SCAN+rVV10 is typically 25 to 35% too narrow, by our tests."], "structure": {"cell": {"a": 10.479, "b": 8.131, "c": 4.797, "beta": 106.61}, "sites": [["Pb", "4e", 0, 0.1645, 0.25], ["H", "8f", 0.1283, 0.3363, 0.8005], ["F", "8f", 0.1093, 0.058, 0.6503], ["F", "8f", 0.1075, 0.3743, 0.6001], ["F", "8f", 0.1439, 0.2719, 0.1034]], "relaxed_in": "r²SCAN+rVV10", "starting_structure": "a calculated one from the Alexandria database"}, "values": {"filled_shells": {"Pb 6s": {"electrons_per_atom": 0.8, "centre_eV": -6.03, "lower_mark_eV": -6.7, "upper_mark_eV": -4.5}, "Pb 6p": {"electrons_per_atom": 0.7, "centre_eV": -2.84, "lower_mark_eV": -4.4, "upper_mark_eV": -1.7}, "H 1s": {"electrons_per_atom": 0.3, "centre_eV": -5.05, "lower_mark_eV": -5.8, "upper_mark_eV": -4.0}, "F 2p": {"electrons_per_atom": 5.5, "centre_eV": -1.44, "lower_mark_eV": -4.4, "upper_mark_eV": -0.2}}, "shares_within_0.3_eV_of_the_valence_band_top_percent": {"F 2p": 99, "the rest": 1}, "shares_within_0.3_eV_of_the_conduction_band_bottom_percent": {"Pb 6s": 48, "F 2p": 41, "H 1s": 4, "Pb 6p": 1, "the rest": 7}, "shares_of_the_highest_filled_state_percent": {"F 2p": 99}, "shares_of_the_lowest_empty_state_percent": {"Pb 6s": 49, "F 2p": 39, "H 1s": 5, "the rest": 7}}, "ground_state": {"method": "r²SCAN+rVV10", "program": "our DFT code", "energy_above_hull_meV_per_atom": 42, "magnetic_order": "none"}, "run_times": {"this_property": ["Our DFT code, r²SCAN+rVV10 single point with density of states (18 atoms, 96 k-points, 972-point k-mesh for the density of states): 42 s on 16 vCPUs (Intel Xeon)."]}}